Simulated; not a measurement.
{"molecule": "RhMe(CO)2", "what": "How dicarbonyl(methyl)rhodium ionises, takes up an electron and breaks into ions, in the gas", "formula": "C3H3O2Rh", "ligands": {"Me": "methyl", "CO": "carbonyl"}, "about": "Each species is calculated as one molecule in vacuum, in its lowest form found. Molecules are chosen to fill series, and some have never been made.", "series": ["The ions of MMe(CO)2, in the gas", "The ions of Rh(CO)2X, in the gas", "The ions of RhMe(CO)ₙ, in the gas", "Ions by the loss of Me from MMe(CO)2, in the gas", "Ions by the loss of X from Rh(CO)2X, in the gas", "Ions by the loss of Me from RhMe(CO)ₙ, in the gas", "Ions by the loss of CO from MMe(CO)2, in the gas", "Ions by the loss of CO from Rh(CO)2X, in the gas", "Ions by the loss of CO from RhMe(CO)ₙ, in the gas"], "method": {"program": "PySCF 2.15.1, with density fitting. Our own code converges most of its orbitals, by direct minimisation, moves the atoms, and does some of its sums in a faster order.", "structures": "Relaxed in ωB97X-D3(BJ) and def2-TZVP (def2-SVP on C and H past 12 atoms), with core potentials beyond Kr, and with diffuse s and p functions for an anion. Differences of its forces gave the harmonic vibrations. Hirshfeld's charges and spins rest on spherical, spin-restricted Hartree–Fock atoms in their ground configurations, with fractional fillings.", "search": "A neutral's shapes, conformers and spins were searched with the learned potential OrbMol-v2, and then with DFT. Each ion was relaxed in its likely spins, first in def2-SVP, from the neutral's structure, from forms that the potential proposed and, with up to 8 atoms, from stretched and bent ones. It's the lowest form that any start reached, even if its bonds changed. Other isomers weren't searched for, and may lie lower.", "energies": "Differences of single points on those structures, with all electrons and scalar relativity (X2C), in x2c-TZVPPall with diffuse s, p and d functions (on H, x2c-TZVPall with a diffuse s). Each electronic state is the lowest found in ωB97X-D3(BJ), and the other methods start from it. Open shells are unrestricted, and so is a singlet where that was found to lower it. The main method is ωB97M-V, whose VV10 term is added after convergence, and B2GP-PLYP is a double hybrid. Each species has the spin that is lowest in ωB97M-V, unless all three other functionals put another lower. PBE0, and r²SCAN more so, tend to spread a hole or an extra electron too widely, which makes such ions too stable. An anion counts only if it holds its electron, in ωB97M-V and at its own structure, since the energy of one that doesn't depends on the basis.", "CCSD(T)": "On BHandHLYP's determinant of the same state, in x2c-QZVPPall with diffuse s to f functions (on H, x2c-TZVPPall with diffuse s and p). The empty orbitals are cut to the natural ones with fillings over about 10⁻⁴, and MP2 adds the rest. The valence is correlated, with the outer core of groups 1 to 12 and the filled d shell of groups 13 and 14. It isn't extrapolated to a complete basis.", "shared_terms": "Every method's value includes the same spin–orbit shift, from two-component X2C with Boettger's screening, in a split-valence basis, with 30% exact and 70% non-collinear Slater exchange, whose spin part is scaled where a transition metal's spin would otherwise change. In tests that scaling itself lowered a state by up to 0.14 eV (2% of an ionisation energy), and which states had it isn't recorded. The shift can also miss much of a degenerate level's lowering, which matters most in small radicals of heavy metals. Adiabatic values and thresholds are for 0 K, with the same unscaled zero-point energies. Vertical ones have none. An affinity is positive where the anion lies below the neutral.", "neutrals_whose_search_was_refined_in_PBE0-D3(BJ)_in_dft": ["Rh(CO)2", "CH3", "CO"]}, "checks_against_measurements": ["On 24 measured vertical ionisation energies of transition metals' compounds (d⁰ and d¹⁰ halides and oxides, metallocenes and two carbonyls), ωB97M-V is off by a mean of 0.22 eV (2.3%), which passes the limit of 5% that was set beforehand, as do its trends. It had no case like this one, so this counts as unchecked.", "On 23 measured adiabatic ionisation energies of transition metals' compounds (small oxides, carbonyls, Cp compounds and three monofluorides), ωB97M-V is off by a mean of 0.22 eV (2.9%), which passes the limit of 5% that was set beforehand, as do its trends. It had no case like this one, so this counts as unchecked.", "On 36 measured adiabatic electron affinities of transition metals' compounds (mostly oxides and carbonyls, with only two halides), ωB97M-V is off by a mean of 0.20 eV (9.8%), which passes the limit of 12% that was set beforehand, as do its trends. It had no case like this one, so this counts as unchecked.", "On 14 measured vertical detachment energies (two thirds of them of metal halides' closed-shell anions), ωB97M-V is off by a mean of 0.13 eV (2.7%), but that is too few to judge. It gave no value for 1 more. Its mean signed error is -2.0%, and its largest is 0.22 eV. Its differences between related molecules are 17% off, and 5 of the 5 that are clearly not zero have the right sign. The other methods' mean errors are PBE0-D3(BJ) 11.1% on 14, r²SCAN-D4 15.0% on 14, B2GP-PLYP-D3(BJ) 5.4% on 14, CCSD(T) 1.2% on 14.", "On 16 measured thresholds of dissociative ionisation (of halomethanes, three hydrides and three carbonyls), ωB97M-V is off by a mean of 0.25 eV (2.1%), which passes the limit of 3% that was set beforehand, as do its trends. It had no case like this one, so this counts as unchecked.", "Vertical affinities and the other thresholds have no check of their own."], "check_of_the_search": "120 of these molecules, of up to 25 atoms, were drawn at random and calculated again from other starts, with twice the search. Of 63 main-group ones, 59 kept their ionisation energies and adiabatic affinity within 0.05 eV (about 0.5% of an ionisation energy), and in 1 a value changed by over 0.2 eV or only one search found the ion. Of 57 with a transition metal, 54 kept their ionisation energies and adiabatic affinity within 0.05 eV (about 0.5% of an ionisation energy), and in none a value changed by over 0.2 eV or only one search found the ion.", "check_in_a_second_code": "Psi4 1.11 repeated ωB97M-V's single points for 56 small molecules drawn at random, from its own first guess and with no search for the electronic state. Of 99 adiabatic ionisation energies and affinities, 88 agree within 0.02 eV (about 0.2% of an ionisation energy, or 1% of an affinity), and 9 differ by over 0.1 eV. In 8 of those Psi4's total energies are the higher, as they would be if it stopped in a higher state. The median difference is 0.3 meV. ", "doubts": ["Some of these results are doubtful; see the notes after them."], "ionisation": {"vertical_ionisation_energy": {"eV": {"ωB97M-V": 8.35, "PBE0-D3(BJ)": 8.4, "r²SCAN-D4": 8.48, "B2GP-PLYP-D3(BJ)": 8.64, "CCSD(T)": 8.51}, "agreement": "They agree on its sign, and span 0.29 eV (3% of ωB97M-V's).", "of_which_eV": {"spin–orbit": -0.02}}, "adiabatic_ionisation_energy": {"eV": {"ωB97M-V": 7.69, "PBE0-D3(BJ)": 7.88, "r²SCAN-D4": 8.08, "B2GP-PLYP-D3(BJ)": 8.05, "CCSD(T)": 7.87}, "agreement": "They agree on its sign, and span 0.39 eV (5% of ωB97M-V's).", "of_which_eV": {"zero-point": 0.03, "spin–orbit": -0.03}}, "the_ion's_relaxation_from_the_neutral's_structure_in_ωB97M-V_eV": -0.69, "the_orbital_that_is_emptied_in_ωB97M-V": {"percent_on": {"Rh 4d": 79, "Rh 5s": 10, "C 2p": 7}, "rms_radius_Å": 1.2, "without_that_electron_it_is_a": "doublet"}}, "attachment": {"vertical_electron_affinity": {"eV": {"ωB97M-V": 0.83, "PBE0-D3(BJ)": 0.96, "r²SCAN-D4": 1.05, "B2GP-PLYP-D3(BJ)": 1.09, "CCSD(T)": 1.0}, "agreement": "They agree on its sign, and span 0.26 eV (31% of ωB97M-V's).", "of_which_eV": {"spin–orbit": 0.0}}, "adiabatic_electron_affinity": {"eV": {"ωB97M-V": 1.22, "PBE0-D3(BJ)": 1.36, "r²SCAN-D4": 1.49, "B2GP-PLYP-D3(BJ)": 1.52, "CCSD(T)": 1.43}, "agreement": "They agree on its sign, and span 0.30 eV (25% of ωB97M-V's).", "of_which_eV": {"zero-point": 0.06, "spin–orbit": 0.0}}, "anion's_vertical_detachment_energy": {"eV": {"ωB97M-V": 1.68, "PBE0-D3(BJ)": 1.79, "r²SCAN-D4": 1.86, "B2GP-PLYP-D3(BJ)": 1.97, "CCSD(T)": 1.84}, "agreement": "They agree on its sign, and span 0.29 eV (17% of ωB97M-V's).", "of_which_eV": {"spin–orbit": 0.0}}, "the_ion's_relaxation_from_the_neutral's_structure_in_ωB97M-V_eV": -0.33, "the_extra_electron's_orbital_in_the_relaxed_anion_in_ωB97M-V": {"percent_on": {"Rh 4d": 32, "C 2p": 28, "C 2s": 13, "Rh 5s": 10, "O 2p": 7, "beyond the free atoms' filled and partly filled shells": 10}, "rms_radius_Å": 1.9, "without_that_electron_it_is_a": "singlet"}}, "breaking": {"a_threshold_is": "The least energy that an electron has to bring, for two parts at rest in their lowest forms. An ion can appear later than that, since no barrier or rate of breaking is calculated, and attachment happens only at the molecule's resonances, which aren't calculated either. A negative threshold means that the step gives out energy. To break a bond into neutrals or an ion pair, an electron usually has to excite the molecule first, which can take several eV more than the energy given. Only the breaks that are listed were calculated, and another, such as one within a ligand or the loss of H2 or HX, may need less.", "breaks": [{"parts": [{"species": "Rh(CO)2", "name": "dicarbonylrhodium", "spins": {"Rh(CO)2": "doublet", "Rh(CO)2⁺": "singlet", "Rh(CO)2⁻": "singlet"}, "in_ωB97M-V_eV": {"adiabatic ionisation energy": 7.66, "adiabatic electron affinity": 1.82}}, {"species": "CH3", "name": "methyl radical", "spins": {"CH3": "doublet", "CH3⁺": "singlet", "CH3⁻": "singlet"}, "in_ωB97M-V_eV": {"adiabatic ionisation energy": 9.74, "adiabatic electron affinity": 0.05}}], "thresholds": [{"bond dissociation energy at 0 K": "RhMe(CO)2 → Rh(CO)2 + CH3", "eV": {"ωB97M-V": 2.28, "PBE0-D3(BJ)": 2.21, "r²SCAN-D4": 2.19, "B2GP-PLYP-D3(BJ)": 2.28, "CCSD(T)": 2.36}, "agreement": "They agree on its sign, and span 0.17 eV (7% of ωB97M-V's).", "of_which_eV": {"zero-point": -0.18, "spin–orbit": 0.0}}, {"dissociative ionisation": "e⁻ + RhMe(CO)2 → Rh(CO)2⁺ + CH3 + 2 e⁻", "eV": {"ωB97M-V": 9.94, "PBE0-D3(BJ)": 10.07, "r²SCAN-D4": 10.2, "B2GP-PLYP-D3(BJ)": 10.26, "CCSD(T)": 10.14}, "agreement": "They agree on its sign, and span 0.32 eV (3% of ωB97M-V's).", "of_which_eV": {"zero-point": -0.14, "spin–orbit": 0.0}, "dissociation_energy_of_RhMe(CO)2⁺_into_these_in_ωB97M-V_eV": 2.25}, {"dissociative ionisation": "e⁻ + RhMe(CO)2 → Rh(CO)2 + CH3⁺ + 2 e⁻", "eV": {"ωB97M-V": 12.01, "PBE0-D3(BJ)": 12.21, "r²SCAN-D4": 12.34, "B2GP-PLYP-D3(BJ)": 12.06, "CCSD(T)": 12.16}, "agreement": "They agree on its sign, and span 0.33 eV (3% of ωB97M-V's).", "of_which_eV": {"zero-point": -0.14, "spin–orbit": 0.0}, "dissociation_energy_of_RhMe(CO)2⁺_into_these_in_ωB97M-V_eV": 4.33}, {"dissociative attachment": "e⁻ + RhMe(CO)2 → Rh(CO)2⁻ + CH3", "eV": {"ωB97M-V": 0.46, "PBE0-D3(BJ)": 0.2, "r²SCAN-D4": -0.03, "B2GP-PLYP-D3(BJ)": -0.25, "CCSD(T)": 0.13}, "agreement": "They disagree on its sign, and span 0.71 eV (154% of ωB97M-V's).", "of_which_eV": {"zero-point": -0.18, "spin–orbit": 0.0}, "dissociation_energy_of_RhMe(CO)2⁻_into_these_in_ωB97M-V_eV": 1.68}, {"dissociative attachment": "e⁻ + RhMe(CO)2 → Rh(CO)2 + CH3⁻", "eV": {"ωB97M-V": 2.23, "PBE0-D3(BJ)": 2.29, "r²SCAN-D4": 2.32, "B2GP-PLYP-D3(BJ)": 2.33, "CCSD(T)": 2.3}, "agreement": "They agree on its sign, and span 0.10 eV (4% of ωB97M-V's).", "of_which_eV": {"zero-point": -0.21, "spin–orbit": 0.0}, "dissociation_energy_of_RhMe(CO)2⁻_into_these_in_ωB97M-V_eV": 3.44}, {"ion pair": "e⁻ + RhMe(CO)2 → Rh(CO)2⁺ + CH3⁻ + e⁻", "eV": {"ωB97M-V": 9.88, "PBE0-D3(BJ)": 10.15, "r²SCAN-D4": 10.33, "B2GP-PLYP-D3(BJ)": 10.31, "CCSD(T)": 10.09}, "agreement": "They agree on its sign, and span 0.45 eV (5% of ωB97M-V's).", "of_which_eV": {"zero-point": -0.17, "spin–orbit": 0.0}}]}, {"parts": [{"species": "RhMe(CO)", "name": "carbonyl(methyl)rhodium", "spins": {"RhMe(CO)": "singlet", "RhMe(CO)⁺": "doublet", "RhMe(CO)⁻": "doublet"}, "in_ωB97M-V_eV": {"adiabatic ionisation energy": 7.66, "adiabatic electron affinity": 1.4}}, {"species": "CO", "name": "carbon monoxide", "spins": {"CO": "singlet", "CO⁺": "doublet"}, "in_ωB97M-V_eV": {"adiabatic ionisation energy": 14.21}, "notes": ["No form of CO⁻ was found that holds its electron and lies less than 1 eV above CO, in ωB97X-D3(BJ) and without zero-point energy."]}], "thresholds": [{"bond dissociation energy at 0 K": "RhMe(CO)2 → RhMe(CO) + CO", "eV": {"ωB97M-V": 1.39, "PBE0-D3(BJ)": 1.6, "r²SCAN-D4": 1.75, "B2GP-PLYP-D3(BJ)": 1.55, "CCSD(T)": 1.43}, "agreement": "They agree on its sign, and span 0.36 eV (26% of ωB97M-V's).", "of_which_eV": {"zero-point": -0.08, "spin–orbit": 0.0}}, {"dissociative ionisation": "e⁻ + RhMe(CO)2 → RhMe(CO)⁺ + CO + 2 e⁻", "eV": {"ωB97M-V": 9.05, "PBE0-D3(BJ)": 9.37, "r²SCAN-D4": 9.64, "B2GP-PLYP-D3(BJ)": 9.58, "CCSD(T)": 9.34}, "agreement": "They agree on its sign, and span 0.59 eV (7% of ωB97M-V's).", "of_which_eV": {"zero-point": -0.07, "spin–orbit": -0.02}, "dissociation_energy_of_RhMe(CO)2⁺_into_these_in_ωB97M-V_eV": 1.36}, {"dissociative ionisation": "e⁻ + RhMe(CO)2 → RhMe(CO) + CO⁺ + 2 e⁻", "eV": {"ωB97M-V": 15.6, "PBE0-D3(BJ)": 15.58, "r²SCAN-D4": 15.58, "B2GP-PLYP-D3(BJ)": 15.57, "CCSD(T)": 15.43}, "agreement": "They agree on its sign, and span 0.17 eV (1% of ωB97M-V's).", "of_which_eV": {"zero-point": -0.07, "spin–orbit": 0.0}, "dissociation_energy_of_RhMe(CO)2⁺_into_these_in_ωB97M-V_eV": 7.92}, {"dissociative attachment": "e⁻ + RhMe(CO)2 → RhMe(CO)⁻ + CO", "eV": {"ωB97M-V": -0.01, "PBE0-D3(BJ)": 0.29, "r²SCAN-D4": 0.46, "B2GP-PLYP-D3(BJ)": 0.11, "CCSD(T)": -0.01}, "agreement": "They leave its sign open, as one is within 0.05 eV of zero, and span 0.47 eV.", "of_which_eV": {"zero-point": -0.15, "spin–orbit": -0.08}, "dissociation_energy_of_RhMe(CO)2⁻_into_these_in_ωB97M-V_eV": 1.21}, {"ion pair": "e⁻ + RhMe(CO)2 → RhMe(CO)⁻ + CO⁺ + e⁻", "eV": {"ωB97M-V": 14.2, "PBE0-D3(BJ)": 14.26, "r²SCAN-D4": 14.29, "B2GP-PLYP-D3(BJ)": 14.13, "CCSD(T)": 13.99}, "agreement": "They agree on its sign, and span 0.30 eV (2% of ωB97M-V's).", "of_which_eV": {"zero-point": -0.14, "spin–orbit": -0.08}}]}], "notes": ["In ωB97M-V the lowest dissociative ionisation here is e⁻ + RhMe(CO)2 → RhMe(CO)⁺ + CO + 2 e⁻, at 9.05 eV. It's the lowest in the other methods too.", "In ωB97M-V the lowest dissociative attachment here is e⁻ + RhMe(CO)2 → RhMe(CO)⁻ + CO, at -0.01 eV. Another is lower in PBE0-D3(BJ), r²SCAN-D4 and B2GP-PLYP-D3(BJ)."]}, "structures": [{"species": "RhMe(CO)2", "spin": "singlet", "spins_relaxed": ["singlet", "triplet"], "starts_relaxed": {"by the learned potential": 22, "by DFT": 2}, "in_ωB97X-D3(BJ)": {"parts": [{"part": "Rh", "count": 1, "Hirshfeld_charge_e": 0.27}, {"part": "Me", "count": 1, "distances_Å": {"Rh–C": 2.044}, "Hirshfeld_charge_e": -0.19}, {"part": "CO", "count": 1, "distances_Å": {"Rh–C": 1.945}, "Hirshfeld_charge_e": -0.05}, {"part": "CO", "count": 1, "distances_Å": {"Rh–C": 1.804}, "Hirshfeld_charge_e": -0.04}], "angles_degrees": {"C–Rh–C": [88, 96, 177]}, "zero_point_energy_eV": 1.406, "atoms_Å": "Rh 0.000 0.000 0.000; C 1.154 -0.830 -1.470; H 0.390 -0.941 -2.261; H 1.957 -0.200 -1.856; H 1.561 -1.818 -1.245; C -1.185 0.782 1.330; O -1.824 1.243 2.147; C 1.480 0.048 1.030; O 2.422 0.071 1.672"}}, {"species": "RhMe(CO)2⁺", "spin": "doublet", "⟨S²⟩_in_ωB97M-V": 0.75, "spins_relaxed": ["doublet", "quartet"], "starts_relaxed": {"by the learned potential": 21, "by DFT": 3}, "in_ωB97X-D3(BJ)": {"parts": [{"part": "Rh", "count": 1, "Hirshfeld_charge_e": 0.56, "Hirshfeld_spin": 0.97}, {"part": "Me", "count": 1, "distances_Å": {"Rh–C": 2.036}, "Hirshfeld_charge_e": 0.06, "Hirshfeld_spin": -0.01}, {"part": "CO", "count": 2, "distances_Å": {"Rh–C": 2.009}, "Hirshfeld_charge_e": 0.19, "Hirshfeld_spin": 0.01}], "angles_degrees": {"C–Rh–C": [87, 89, 176]}, "zero_point_energy_eV": 1.436, "atoms_Å": "Rh 0.000 0.000 0.000; C 1.419 0.684 -1.289; H 2.282 0.999 -0.703; H 1.702 -0.094 -1.993; H 0.963 1.530 -1.807; C 0.334 1.651 1.095; O 0.548 2.580 1.679; C -0.237 -1.600 -1.183; O -0.343 -2.479 -1.866"}}, {"species": "RhMe(CO)2⁻", "spin": "doublet", "⟨S²⟩_in_ωB97M-V": 0.76, "starts_relaxed": {"by the learned potential": 17, "by DFT": 3}, "in_ωB97X-D3(BJ)": {"parts": [{"part": "Rh", "count": 1, "Hirshfeld_charge_e": 0.01, "Hirshfeld_spin": 0.62}, {"part": "Me", "count": 1, "distances_Å": {"Rh–C": 2.158}, "Hirshfeld_charge_e": -0.43, "Hirshfeld_spin": 0.09}, {"part": "CO", "count": 1, "distances_Å": {"Rh–C": 1.867}, "Hirshfeld_charge_e": -0.33, "Hirshfeld_spin": 0.22}, {"part": "CO", "count": 1, "distances_Å": {"Rh–C": 1.833}, "Hirshfeld_charge_e": -0.25, "Hirshfeld_spin": 0.07}], "angles_degrees": {"C–Rh–C": [98, 100, 162]}, "zero_point_energy_eV": 1.343, "atoms_Å": "Rh 0.000 0.000 0.000; C 0.848 -0.691 -1.860; H 0.078 -0.815 -2.635; H 1.607 -0.004 -2.260; H 1.338 -1.666 -1.728; C -1.229 0.492 1.316; O -1.884 0.825 2.215; C 1.534 0.320 0.950; O 2.441 0.554 1.632"}}], "notes_on_the_results": {"doubts": ["The methods disagree on the spin of Rh(CO)2⁺: the triplet is lower in ωB97M-V, by up to 0.08 eV. The relaxed Rh(CO)2⁺ is taken as the singlet in every method."]}, "run_times": ["search over shapes, conformers and spins, with the learned potential OrbMol-v2, 2 runs (7 to 9 atoms): 28 to 37 s each on 4 vCPUs (AMD EPYC, Intel Xeon).", "ωB97X-D3(BJ) relaxations of a neutral species, with its vibrations, and its single points in four functionals and with spin–orbit coupling, and its ions at that structure, its Hartree–Fock orbitals and its dipole in small fields, in PySCF (9 atoms): 767 s on 8 vCPUs (AMD EPYC).", "CCSD(T) in a quadruple-zeta basis, in PySCF, 18 runs (5 to 9 atoms): 105 to 5,279 s each on 16 vCPUs (AMD EPYC, Intel Xeon).", "search over the ions' shapes, conformers and spins, with the learned potential OrbMol-v2, 4 runs (4 to 9 atoms): 24 to 38 s each on 4 vCPUs (AMD EPYC).", "ωB97X-D3(BJ) relaxations of a cation, with its vibrations, and its single points in four functionals and with spin–orbit coupling, in PySCF (9 atoms): 675 s on 8 vCPUs (Intel Xeon).", "ωB97X-D3(BJ) relaxations of an anion, with its vibrations, and its single points in four functionals and with spin–orbit coupling, in PySCF (9 atoms): 922 s on 8 vCPUs (AMD EPYC).", "ωB97X-D3(BJ) relaxations of a neutral species, with its vibrations, and its single points in four functionals and with spin–orbit coupling, and its ions at that structure, its Hartree–Fock orbitals and its dipole in small fields, in PySCF, 4 runs (2 to 7 atoms): 21 to 1,090 s each on 4 vCPUs (AMD EPYC, Intel Xeon).", "ωB97X-D3(BJ) relaxations of a cation, with its vibrations, and its single points in four functionals and with spin–orbit coupling, in PySCF, 4 runs (2 to 7 atoms): 17 to 832 s each on 4 vCPUs (AMD EPYC).", "ωB97X-D3(BJ) relaxations of an anion, with its vibrations, and its single points in four functionals and with spin–orbit coupling, in PySCF, 3 runs (4 to 7 atoms): 29 to 835 s each on 4 vCPUs (AMD EPYC).", "CCSD(T) in a quadruple-zeta basis, in PySCF, 5 runs (2 to 4 atoms): 7 to 14 s each on 4 vCPUs (AMD EPYC).", "ωB97X-D3(BJ) relaxations of an anion, in PySCF (2 atoms): 14 s on 4 vCPUs (AMD EPYC)."]}